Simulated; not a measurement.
{"formula": "Na3Ni(AsO4)(CO3)", "space_group": "P2_1/m", "property": "refractive index and optical absorption", "method": {"name": "r²SCAN+U by independent particles, moved to HSE06's gap, without excitons, local fields, phonons or spin–orbit coupling", "program": "dft", "known_error": "We have no test on magnets, and in our tests on 54 other crystals with direct gaps over 1.2 eV, it missed the refractive index measured below the gap by 3% on average."}, "notes": ["In a magnet one shift for all transitions is crude, and those within an ion's own shell, which colour many such crystals, are missing.", "The onsets share the error of HSE06's gap. In our tests on 44 magnetic insulators of 3d metals, HSE06 missed the measured gap, mostly an edge of absorption, by 0.7 eV on average, and was usually too wide.", "The remaining notes are on the crystal's structure and ground state.", "In our tests on oxides of divalent Mn or Ni, the gap in r²SCAN with a U was mostly too narrow, by up to 1.8 eV.", "r²SCAN+U can choose the wrong magnetic order, or give one to a crystal that really has none."], "structure": {"cell": {"a": 5.14, "b": 6.73, "c": 8.983, "beta": 90.77}, "sites": [["Na", "2e", 0.2302, 0.25, 0.0802], ["Na", "4f", 0.2496, 0.5036, 0.7402], ["Ni", "2e", 0.7832, 0.25, 0.6581], ["C", "2e", 0.7207, 0.25, 0.9402], ["As", "2e", 0.2972, 0.25, 0.417], ["O", "2e", 0.1524, 0.25, 0.5831], ["O", "2e", 0.5146, 0.25, 0.857], ["O", "2e", 0.6241, 0.25, 0.4483], ["O", "2e", 0.7058, 0.25, 0.0825], ["O", "2e", 0.9445, 0.25, 0.8765], ["O", "4f", 0.2195, 0.0534, 0.3072]], "relaxed_in": "r²SCAN+U (U = 2.4 eV on Ni)", "starting_structure": "a calculated one from the Materials Project"}, "values": {"refractive_index_at_long_wavelengths": 1.64, "electronic_permittivity": 2.7, "refractive_index_at_589_nm": 1.66, "refractive_index_at_589_nm_by_polarisation": {"along b": 1.62, "nearly perpendicular to the bc plane": 1.66, "at 5° from c": 1.7}, "birefringence_at_long_wavelengths": 0.081, "birefringence_at_589_nm": 0.085, "abbe_number": 48, "onset_of_direct_absorption_at_1_per_μm_eV": 5.61, "onset_above_band_gap_eV": 0.4, "onset_of_direct_absorption_at_10_per_μm_eV": 5.81, "direct_absorption_at_589_nm_per_μm": 0, "efficiency_of_an_ideal_solar_cell_0.5_μm_thick_by_direct_absorption_percent": 0.0}, "ground_state": {"method": "r²SCAN+U", "program": "dft", "energy_above_hull_meV_per_atom": 0, "magnetic_order": "antiferromagnetic"}, "notes_on_the_results": {"notes": ["Every transition is moved up by 1.19 eV, which makes the least direct gap 5.23 eV, as in HSE06. That is also its band gap, to within 0.02 eV.", "The transition across r²SCAN+U's least direct gap is forbidden or nearly so: its Kane energy 2|p|²/m is under 0.01 eV. The first transition at that point whose mean Kane energy is 1 eV or more lies 1.39 eV higher.", "Direct absorption that is under 1 per μm, but can still matter in a thick piece, begins at the least direct gap of 5.23 eV.", "Some polarisation reaches 1 per μm at 5.46 eV, and at 5.76 eV all of them do, a spread of 0.30 eV. The first polarisation lies at 10° from b and the last at 23° from a, 88° apart. In between, the strongest absorption falls back to 0.70 per μm, at 5.56 eV.", "Up to 12 eV, the mean ε₂, smoothed by 0.1 eV, has peaks of 1.0 at 6.0 eV, 3.0 at 9.1 eV and 2.2 at 10.4 eV."]}, "run_times": {"this_property": ["HSE06 single point with band energies (52 atoms, 12 k-points, bands at 6 k-points, spin-polarised): 81 s on 32 vCPUs (Intel Xeon).", "r²SCAN+U single point with independent-particle optics (52 atoms, 60 k-points, 30-point k-mesh for the optics, 372 bands, k·p interpolation between the k-points, spin-polarised): 5.3 min on 16 vCPUs (Intel Xeon).", "r²SCAN+U single point with independent-particle optics (52 atoms, 60 k-points, 1 k-point for the optics, 104 empty bands, spin-polarised): 3.1 min on 16 vCPUs (Intel Xeon).", "Together these used 2.9 vCPU-hours."]}}